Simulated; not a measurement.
{"formula": "LiScSi2O6", "space_group": "P2_1/c", "property": "refractive index and optical absorption", "method": {"name": "r²SCAN by independent particles, moved to HSE06's gap, without excitons, local fields, phonons or spin–orbit coupling", "program": "dft", "known_error": "In our tests on 54 crystals with direct gaps over 1.2 eV, it missed the refractive index measured below the gap by 3% on average, while Abbe numbers were about a quarter too high, and absorption near the edge was often only half the measured."}, "notes": ["The onsets share the error of HSE06's gap. In our tests on 19 crystals other than halides to which it gave over 6 eV, HSE06 missed the measured gap, mostly an edge of absorption, by 0.65 eV on average, and was usually too narrow.", "Coordinates of k are in the reciprocal axes of the conventional cell.", "The remaining notes are on the crystal's structure and ground state.", "The gap in r²SCAN is typically 20 to 30% too narrow, by our tests."], "values": {"refractive_index_at_long_wavelengths": 1.67, "electronic_permittivity": 2.8, "refractive_index_at_589_nm": 1.69, "refractive_index_at_589_nm_by_polarisation": {"at 23° from a": 1.68, "along b": 1.69, "at 35° from c": 1.69}, "birefringence_at_long_wavelengths": 0.01, "birefringence_at_589_nm": 0.011, "abbe_number": 65, "onset_of_direct_absorption_at_1_per_μm_eV": 7.21, "onset_above_band_gap_eV": 0.15, "onset_of_direct_absorption_at_10_per_μm_eV": 7.4, "direct_absorption_at_589_nm_per_μm": 0, "efficiency_of_an_ideal_solar_cell_0.5_μm_thick_by_direct_absorption_percent": 0.0}, "measured": ["Measured on LiSc(SiO3)2 (C2/c): refractive index 1.702 (at 589 nm, least principal value, optical measurement).", "Measured on LiScSi2O6 (spodumene type, C2/c): refractive index 1.716 (at 589 nm, greatest principal value).", "Measured on LiScSi2O6 (spodumene type, C2/c): refractive index 1.71 (at 589 nm, middle principal value).", "Measured on LiScSi2O6 (spodumene type, C2/c): refractive index 1.702 (at 589 nm, least principal value)."], "structure": {"cell": {"a": 9.377, "b": 8.979, "c": 5.347, "beta": 101.96}, "sites": [["Li", "4e", 0.2482, 0.0027, 0.0085], ["Sc", "4e", 0.2505, 0.1434, 0.5099], ["Si", "4e", 0.05, 0.6635, 0.7626], ["Si", "4e", 0.4501, 0.6638, 0.2189], ["O", "4e", 0.1071, 0.744, 0.5276], ["O", "4e", 0.1199, 0.5, 0.7844], ["O", "4e", 0.1283, 0.1673, 0.796], ["O", "4e", 0.3712, 0.1649, 0.2211], ["O", "4e", 0.3749, 0.505, 0.2382], ["O", "4e", 0.398, 0.7264, 0.9267]], "relaxed_in": "r²SCAN", "starting_structure": "a calculated one from the Materials Project"}, "ground_state": {"method": "r²SCAN", "program": "dft", "energy_above_hull_meV_per_atom": 0, "magnetic_order": "none"}, "notes_on_the_results": {"notes": ["Every transition is moved up by 1.45 eV, which makes the least direct gap 7.20 eV, as in HSE06. The band gap in HSE06 is 7.06 eV, and without phonons nothing is absorbed between the two.", "The transition across r²SCAN's least direct gap, at a point near k = (0.34, 0.08, −0.51), is weak: its Kane energy 2|p|²/m is 0.32 eV, as a mean over polarisations. That is summed over the 2 transitions within about 0.03 eV of the lowest. The first transition at that point whose mean Kane energy is 1 eV or more lies 0.71 eV higher.", "The polarisations' onsets lie close together: their spread, from where one reaches 1 per μm to where all do, is 0.08 eV.", "Up to 14 eV, the mean ε₂, smoothed by 0.1 eV, has peaks of 2.1 at 8.1 eV, 3.1 at 10.0 eV, 2.9 at 12.2 eV and 3.2 at 13.2 eV."]}, "run_times": {"this_property": ["HSE06 single point with band energies (40 atoms, 16 k-points, bands at 6 k-points): 41 s on 16 vCPUs (AMD EPYC).", "r²SCAN single point with independent-particle optics (40 atoms, 54 k-points, 245 bands, k·p interpolation between the k-points): 50 s on 16 vCPUs (AMD EPYC).", "r²SCAN single point with independent-particle optics (40 atoms, 54 k-points, 1 k-point for the optics, 94 empty bands): 32 s on 16 vCPUs (AMD EPYC).", "Together these used 33 vCPU-minutes."]}}